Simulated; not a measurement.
{"material": "V₃Pd on CdS(0001)", "family": "metallic compounds on III–V and II–VI semiconductors", "design": {"semiconductor": "CdS", "face": "(0001)", "contact": "V3Pd"}, "name": "V₃Pd on CdS(0001)", "semiconductor": "CdS", "semiconductor_face": "(0001)", "contact": "V3Pd", "contact_structure": "relaxed from COD 1523039", "contact_space_group": "Pm-3n", "spin": "none, so any magnetic order is left out", "terminating_element": null, "segregated_element": null, "method": "Periodic cells of alternating semiconductor and contact, each with two interfaces and its own orientation of the contact, which takes the strain. The learned potential PET-MAD chose each cell's endings and arrangement. Our DFT code then relaxed all but the semiconductor's middle in r²SCAN (PAW, 480 eV). A barrier joins r²SCAN's Fermi level to the bulk's HSE06 band edges through the electrostatic potential in that middle, with spin–orbit coupling in the valence edge. It is the named face's, and the interface energy is the mean of that face's and the opposite one's. The interface energy is against the bulk semiconductor and the strained contact, whose strain energy is the learned potential's, at the chemical potentials given, which are in the middle of any range that is left free, and against the pure element for any added atoms. That with no reservoir has each cell at the potentials that favour it least, of those that the two crystals allow. A relaxation has settled once its forces are under 0.12 eV/Å and the next step promises under 0.03 eV, or once they are under 0.35 eV/Å and two steps have gained under 0.03 eV.", "check_against_measurements": {"summary": "This method failed its comparison with measurements on such contacts. Against 47 published barriers of cleanly laid contacts on III–V crystals, nearly all pure metals and two on an antimony-covered face, it was 0.30 eV off (root mean square), and 0.19 eV too low on average. The difference between two contacts on one crystal was 0.22 eV off, which is worse than the 0.17 eV of predicting none, though the difference between two semiconductors under one metal did beat that. These compounds, the ordered alloys and interface energies are unchecked. So these values are this method's, and aren't known to be a real contact's.", "properties": {}}, "notes": ["on this polar face the barrier is rough, as the potential's slope in the semiconductor's middle is followed in a straight line to the face", "every interface is clean and at 0 K; the search lets the outer 3 to 4 Å of each crystal mix, which for a reactive metal can take up most or all of the contact, as that may be only 11 Å thick", "the search is short and can miss the lowest arrangement, and the barriers have no image lowering or band bending", "the k-mesh is shifted to leave out the zone's centre, so states at a band's very edge aren't sampled; a negative barrier means that the Fermi level lies in the band, and its size is rough", "VASP supplied the band edges' small steps from the k-mesh to the true extrema, and the spin–orbit shift", "the search could add or remove outer atoms, so the element that meets the contact needn't be the one that usually ends this face", "the comparison with measurements above has no II–VI crystal; in a separate one, electron barriers on ZnS, ZnTe and CdTe were nearly 0.4 eV too low"], "caution": "Some of these results are doubtful; see the notes after them.", "electron_barrier_eV": -0.36, "hole_barrier_eV": 2.52, "hse06_band_gap_eV": 2.16, "interface_energy_J_per_m2": -0.05, "interface_energy_with_no_reservoir_J_per_m2": 0.71, "values_are": "means over the cells", "cells_without_a_result": 0, "barrier_standard_error_eV": 0.1, "barrier_standard_error_is": "from the 0.14 eV by which such a contact's cells usually scatter", "chemical_potentials_against_the_elements_eV": {"Cd": -0.81, "S": -0.81, "V": -0.09, "Pd": -0.28}, "cells": [{"contact_face": "(111)", "contact_strains_percent": [6.8, 6.8], "area_angstrom2": 45.2, "formula": "Cd21Pd9S27V30", "electron_barrier_eV": -0.27, "hole_barrier_eV": 2.43, "interface_energy_J_per_m2": -0.29, "rough_electron_barrier_at_the_opposite_face_eV": 0.15, "k_mesh": [4, 4, 1], "largest_force_eV_per_angstrom": 0.03, "relaxation_settled": true, "thickest_mixed_layer_angstrom": 1.2, "contact_atoms": 39, "contact_atoms_over_3.6_angstrom_from_the_semiconductors": 21, "structure_from_the_learned_potential": {"lattice_angstrom": [[0.0, 7.223, 0.0], [-6.256, -3.612, 0.0], [-2.279, -2.086, 39.008]], "species": ["Pd", "V", "V", "V", "Pd", "V", "V", "V", "Pd", "S", "V", "V", "V", "S", "S", "S", "S", "Cd", "Cd", "Cd", "S", "S", "S", "Cd", "Cd", "Cd", "S", "S", "S", "Cd", "Cd", "Cd", "S", "S", "S", "Cd", "Cd", "Cd", "S", "S", "S", "Cd", "Cd", "Cd", "S", "S", "S", "Cd", "Cd", "Cd", "S", "S", "S", "Cd", "Cd", "Cd", "S", "S", "S", "S", "V", "V", "V", "Pd", "V", "V", "V", "Pd", "V", "V", "V", "Pd", "V", "V", "V", "Pd", "V", "V", "V", "Pd", "V", "V", "V", "Pd", "V", "V", "V"], "cartesian_positions_angstrom": [[-6.241, -0.331, -18.409], [-0.489, 5.942, -17.826], [-2.025, 1.552, -17.742], [-3.746, -1.289, -17.731], [-4.125, 3.281, -16.983], [-4.614, 0.599, -16.441], [-6.115, -2.014, -16.419], [-1.519, 4.003, -16.367], [-2.05, -0.425, -16.0], [-6.167, 2.097, -15.567], [-4.198, -1.782, -15.071], [-2.087, 1.993, -15.071], [-6.249, 0.146, -14.322], [-3.77, 0.369, -14.198], [-2.524, 4.014, -14.158], [-6.29, -2.178, -14.025], [-6.198, 1.092, -12.069], [-5.338, 3.52, -11.453], [-2.457, 4.542, -11.3], [-4.6, -0.797, -11.24], [-0.012, 7.23, -8.995], [-2.094, 3.605, -8.914], [-4.164, 0.009, -8.842], [-4.204, 2.45, -8.037], [-0.008, 2.391, -8.036], [-2.068, 6.007, -8.026], [-6.256, -1.204, -5.5], [-2.085, 6.019, -5.5], [-4.17, 2.408, -5.5], [-4.17, 0.0, -4.666], [0.0, 0.0, -4.666], [-2.085, 3.612, -4.666], [-4.17, 0.0, -2.112], [0.0, 0.0, -2.112], [-2.085, 3.612, -2.112], [-6.256, -1.204, -1.277], [-2.085, 6.019, -1.277], [-4.17, 2.408, -1.277], [-6.256, -1.204, 1.277], [-2.085, 6.019, 1.277], [-4.17, 2.408, 1.277], [-4.17, 0.0, 2.112], [0.0, 0.0, 2.112], [-2.085, 3.612, 2.112], [-4.17, 0.0, 4.666], [0.0, 0.0, 4.666], [-2.085, 3.612, 4.666], [-6.256, -1.204, 5.5], [-2.085, 6.019, 5.5], [-4.17, 2.408, 5.5], [-2.088, 5.982, 8.055], [-0.03, 2.392, 8.063], [-4.141, 2.414, 8.1], [-4.179, -0.038, 8.733], [0.007, 7.198, 8.795], [-2.092, 3.604, 8.986], [-4.253, 0.285, 11.348], [-0.566, 0.091, 11.35], [-1.399, 4.05, 11.44], [-4.264, 4.66, 12.014], [-6.226, -1.162, 12.173], [-2.308, -1.213, 12.266], [-4.675, 2.347, 12.41], [-2.29, 1.286, 12.976], [-2.668, 3.92, 13.569], [-4.42, -0.643, 13.597], [-5.96, -3.329, 13.629], [-0.184, 4.82, 14.07], [-3.878, 2.127, 14.788], [-0.657, 2.139, 14.804], [-2.268, -0.712, 14.817], [-4.349, -2.436, 15.527], [-1.784, 3.904, 16.107], [-4.896, 0.275, 16.095], [-0.176, 6.598, 16.103], [-2.28, 1.185, 16.744], [-5.969, -1.497, 17.396], [-2.76, -1.494, 17.417], [-4.376, 2.936, 17.424], [-0.187, 4.794, 18.064], [-3.877, 0.256, 18.701], [-0.676, 0.262, 18.687], [-2.267, 3.034, 18.694], [-4.385, -2.432, 19.342], [-1.773, 5.724, 19.971], [-4.878, 2.067, 20.061], [-0.205, 2.962, 19.998]]}, "structure_relaxed_in_r2scan": {"lattice_angstrom": [[0.0, 7.223, 0.0], [-6.256, -3.612, 0.0], [-2.313, -2.113, 38.902]], "species": ["Pd", "V", "V", "V", "Pd", "V", "V", "V", "Pd", "S", "V", "V", "V", "S", "S", "S", "S", "Cd", "Cd", "Cd", "S", "S", "S", "Cd", "Cd", "Cd", "S", "S", "S", "Cd", "Cd", "Cd", "S", "S", "S", "Cd", "Cd", "Cd", "S", "S", "S", "Cd", "Cd", "Cd", "S", "S", "S", "Cd", "Cd", "Cd", "S", "S", "S", "Cd", "Cd", "Cd", "S", "S", "S", "S", "V", "V", "V", "Pd", "V", "V", "V", "Pd", "V", "V", "V", "Pd", "V", "V", "V", "Pd", "V", "V", "V", "Pd", "V", "V", "V", "Pd", "V", "V", "V"], "cartesian_positions_angstrom": [[-6.236, -0.301, -18.319], [-0.459, 5.947, -17.729], [-2.041, 1.606, -17.689], [-3.758, -1.26, -17.667], [-4.155, 3.336, -16.873], [-4.577, 0.621, -16.342], [-6.162, -1.942, -16.332], [-1.52, 4.018, -16.239], [-2.069, -0.43, -15.958], [-6.158, 2.062, -15.47], [-4.183, -1.786, -14.998], [-2.061, 1.957, -14.991], [-6.141, 0.118, -14.225], [-3.725, 0.369, -14.093], [-2.503, 3.982, -14.038], [-6.269, -2.21, -13.925], [-6.18, 1.123, -11.971], [-5.408, 3.581, -11.514], [-2.447, 4.511, -11.331], [-4.561, -0.765, -11.257], [-0.028, 7.236, -8.987], [-2.108, 3.581, -8.916], [-4.149, -0.001, -8.814], [-4.224, 2.44, -8.06], [-0.008, 2.392, -8.055], [-2.057, 5.986, -8.045], [-6.256, -1.204, -5.5], [-2.085, 6.019, -5.5], [-4.17, 2.408, -5.5], [-4.17, 0.0, -4.666], [0.0, 0.0, -4.666], [-2.085, 3.612, -4.666], [-4.17, 0.0, -2.112], [0.0, 0.0, -2.112], [-2.085, 3.612, -2.112], [-6.256, -1.204, -1.277], [-2.085, 6.019, -1.277], [-4.17, 2.408, -1.277], [-6.256, -1.204, 1.277], [-2.085, 6.019, 1.277], [-4.17, 2.408, 1.277], [-4.17, 0.0, 2.112], [0.0, 0.0, 2.112], [-2.085, 3.612, 2.112], [-4.17, 0.0, 4.666], [0.0, 0.0, 4.666], [-2.085, 3.612, 4.666], [-6.256, -1.204, 5.5], [-2.085, 6.019, 5.5], [-4.17, 2.408, 5.5], [-2.087, 6.006, 8.04], [-0.022, 2.396, 8.042], [-4.162, 2.43, 8.088], [-4.18, -0.022, 8.776], [0.002, 7.212, 8.9], [-2.087, 3.609, 8.964], [-4.323, 0.256, 11.367], [-0.733, 0.26, 11.371], [-1.433, 4.064, 11.403], [-4.299, 4.621, 12.017], [-6.236, -1.133, 12.206], [-2.381, -1.161, 12.183], [-4.514, 2.311, 12.517], [-2.225, 1.236, 13.18], [-2.654, 3.918, 13.558], [-4.348, -0.691, 13.633], [-5.969, -3.304, 13.615], [-0.158, 4.836, 14.093], [-3.856, 2.172, 14.842], [-0.602, 2.175, 14.901], [-2.264, -0.758, 14.898], [-4.343, -2.456, 15.573], [-1.794, 3.915, 16.15], [-4.892, 0.273, 16.123], [-0.17, 6.563, 16.113], [-2.256, 1.173, 16.788], [-5.935, -1.487, 17.402], [-2.773, -1.483, 17.438], [-4.392, 2.894, 17.452], [-0.203, 4.79, 18.069], [-3.902, 0.262, 18.745], [-0.65, 0.237, 18.728], [-2.288, 3.038, 18.679], [-4.375, -2.416, 19.353], [-1.752, 5.695, 19.978], [-4.895, 2.102, 20.056], [-0.221, 2.947, 19.987]]}}, {"contact_face": "(100)", "contact_strains_percent": [6.8, 2.8], "area_angstrom2": 75.3, "formula": "Cd34Pd18S41V53", "electron_barrier_eV": -0.45, "hole_barrier_eV": 2.62, "interface_energy_J_per_m2": 0.19, "rough_electron_barrier_at_the_opposite_face_eV": 0.61, "k_mesh": [4, 4, 1], "largest_force_eV_per_angstrom": 0.055, "relaxation_settled": true, "thickest_mixed_layer_angstrom": 0.5, "contact_atoms": 71, "contact_atoms_over_3.6_angstrom_from_the_semiconductors": 43, "structure_from_the_learned_potential": {"lattice_angstrom": [[0.0, 7.223, 0.0], [-10.426, -3.612, 0.0], [-2.385, -3.0, 38.225]], "species": ["Pd", "Pd", "Pd", "V", "V", "V", "V", "V", "V", "V", "V", "V", "S", "V", "V", "V", "V", "V", "Pd", "Pd", "Pd", "S", "S", "S", "S", "Cd", "Cd", "Cd", "Cd", "S", "S", "S", "S", "S", "Cd", "Cd", "Cd", "Cd", "Cd", "S", "S", "S", "S", "S", "Cd", "Cd", "Cd", "Cd", "Cd", "S", "S", "S", "S", "S", "Cd", "Cd", "Cd", "Cd", "Cd", "S", "S", "S", "S", "S", "Cd", "Cd", "Cd", "Cd", "Cd", "S", "S", "S", "S", "S", "Cd", "Cd", "Cd", "Cd", "Cd", "S", "S", "S", "S", "S", "Cd", "Cd", "Cd", "Cd", "Cd", "S", "S", "S", "S", "V", "V", "S", "S", "V", "V", "V", "Pd", "Pd", "V", "Pd", "V", "V", "V", "V", "V", "V", "V", "V", "V", "V", "V", "V", "Pd", "Pd", "Pd", "V", "V", "V", "Pd", "Pd", "Pd", "V", "V", "V", "V", "V", "V", "V", "V", "V", "V", "V", "V", "V", "V", "V", "Pd", "Pd", "Pd", "V", "V", "V"], "cartesian_positions_angstrom": [[-8.505, -1.32, -15.976], [-1.528, 5.917, -15.975], [-5.055, 2.402, -15.923], [-0.759, 1.473, -15.885], [-2.464, 3.349, -15.872], [-5.961, -0.344, -15.849], [-7.674, 1.404, -15.846], [-4.188, 5.028, -15.831], [-9.364, 3.257, -15.82], [-3.393, 0.681, -14.72], [-10.176, 0.264, -14.688], [-6.792, 4.111, -14.548], [-1.242, 0.092, -13.93], [-9.597, -2.391, -13.807], [-7.685, -0.283, -13.707], [-5.971, 1.636, -13.659], [-2.363, 5.056, -13.669], [-4.201, 3.412, -13.558], [-5.003, -1.041, -13.523], [-8.646, 2.245, -13.446], [-1.747, 2.458, -13.44], [-0.381, 4.464, -12.562], [-7.698, -2.207, -12.51], [-7.254, 1.012, -11.879], [-3.757, 5.009, -11.831], [-3.979, 0.847, -11.698], [-9.996, 3.469, -11.306], [-5.942, 3.352, -11.303], [-2.074, 2.892, -10.881], [-4.18, 0.099, -9.133], [-8.346, -0.042, -8.997], [-6.294, 3.643, -8.87], [-0.004, 7.182, -8.868], [-2.059, 3.601, -8.573], [-6.283, -1.097, -8.094], [-2.199, 6.119, -8.077], [-8.341, 2.251, -8.043], [-4.255, 2.379, -8.008], [-10.254, -1.221, -8.004], [-10.426, -1.204, -5.5], [-6.256, -1.204, -5.5], [-8.341, 2.408, -5.5], [-2.085, 6.019, -5.5], [-4.17, 2.408, -5.5], [-8.341, 0.0, -4.666], [-4.17, 0.0, -4.666], [-6.256, 3.612, -4.666], [0.0, 0.0, -4.666], [-2.085, 3.612, -4.666], [-8.341, 0.0, -2.112], [-4.17, 0.0, -2.112], [-6.256, 3.612, -2.112], [0.0, 0.0, -2.112], [-2.085, 3.612, -2.112], [-10.426, -1.204, -1.277], [-6.256, -1.204, -1.277], [-8.341, 2.408, -1.277], [-2.085, 6.019, -1.277], [-4.17, 2.408, -1.277], [-10.426, -1.204, 1.277], [-6.256, -1.204, 1.277], [-8.341, 2.408, 1.277], [-2.085, 6.019, 1.277], [-4.17, 2.408, 1.277], [-8.341, 0.0, 2.112], [-4.17, 0.0, 2.112], [-6.256, 3.612, 2.112], [0.0, 0.0, 2.112], [-2.085, 3.612, 2.112], [-8.341, 0.0, 4.666], [-4.17, 0.0, 4.666], [-6.256, 3.612, 4.666], [0.0, 0.0, 4.666], [-2.085, 3.612, 4.666], [-10.426, -1.204, 5.5], [-6.256, -1.204, 5.5], [-8.341, 2.408, 5.5], [-2.085, 6.019, 5.5], [-4.17, 2.408, 5.5], [-2.029, 6.05, 8.028], [-4.182, 2.414, 8.073], [-10.367, -1.1, 8.094], [-6.303, -1.283, 8.103], [-8.351, 2.382, 8.133], [-4.207, -0.024, 8.643], [0.005, 0.094, 8.77], [-2.07, 3.649, 8.802], [-8.29, 0.011, 9.08], [-6.26, 3.538, 8.932], [-3.329, -0.207, 11.136], [-6.422, 0.547, 11.233], [-2.721, 3.698, 11.306], [-10.014, -3.1, 11.331], [-8.357, 2.102, 11.654], [-5.11, -1.612, 11.666], [-6.592, 3.794, 11.676], [-9.859, 0.379, 11.921], [-2.013, 1.426, 12.076], [-3.074, 5.628, 13.034], [-4.707, 0.279, 13.037], [-7.43, -0.693, 13.034], [-0.552, 6.498, 13.14], [-10.087, -1.573, 13.158], [-4.066, 2.956, 13.13], [-1.355, 3.839, 13.181], [-8.363, 3.913, 13.209], [-6.569, 2.005, 13.192], [-5.687, 4.842, 14.079], [-9.112, 1.198, 14.11], [-2.172, 1.206, 14.227], [-1.373, 5.616, 15.395], [-8.318, -1.573, 15.334], [-4.882, 2.038, 15.383], [-3.123, 3.921, 15.375], [-10.046, -3.36, 15.419], [-6.598, 0.272, 15.366], [-3.969, -0.646, 15.366], [-0.482, 2.961, 15.472], [-7.445, 2.971, 15.453], [-5.707, 4.776, 16.484], [-2.256, 1.151, 16.564], [-9.18, 1.149, 16.535], [-3.99, 2.954, 17.697], [-0.519, 6.557, 17.72], [-7.457, -0.665, 17.686], [-4.854, 0.274, 17.697], [-1.393, 3.879, 17.738], [-8.339, 3.896, 17.74], [-3.128, 5.638, 17.711], [-10.054, -1.609, 17.75], [-6.581, 2.014, 17.736], [-5.722, 4.776, 18.871], [-2.234, 1.162, 18.914], [-9.175, 1.159, 18.879], [-1.4, 5.629, 20.023], [-8.316, -1.553, 20.034], [-4.865, 2.072, 20.019], [-3.093, 3.961, 19.982], [-10.041, -3.314, 20.015], [-6.586, 0.309, 20.005], [-4.005, -0.623, 20.023], [-0.497, 2.978, 20.063], [-7.453, 2.977, 20.06], [-5.728, 4.791, 21.231], [-2.235, 1.132, 21.165], [-9.178, 1.151, 21.239]]}, "structure_relaxed_in_r2scan": {"lattice_angstrom": [[0.0, 7.223, 0.0], [-10.426, -3.612, 0.0], [-2.426, -2.99, 38.249]], "species": ["Pd", "Pd", "Pd", "V", "V", "V", "V", "V", "V", "V", "V", "V", "S", "V", "V", "V", "V", "V", "Pd", "Pd", "Pd", "S", "S", "S", "S", "Cd", "Cd", "Cd", "Cd", "S", "S", "S", "S", "S", "Cd", "Cd", "Cd", "Cd", "Cd", "S", "S", "S", "S", "S", "Cd", "Cd", "Cd", "Cd", "Cd", "S", "S", "S", "S", "S", "Cd", "Cd", "Cd", "Cd", "Cd", "S", "S", "S", "S", "S", "Cd", "Cd", "Cd", "Cd", "Cd", "S", "S", "S", "S", "S", "Cd", "Cd", "Cd", "Cd", "Cd", "S", "S", "S", "S", "S", "Cd", "Cd", "Cd", "Cd", "Cd", "S", "S", "S", "S", "V", "V", "S", "S", "V", "V", "V", "Pd", "Pd", "V", "Pd", "V", "V", "V", "V", "V", "V", "V", "V", "V", "V", "V", "V", "Pd", "Pd", "Pd", "V", "V", "V", "Pd", "Pd", "Pd", "V", "V", "V", "V", "V", "V", "V", "V", "V", "V", "V", "V", "V", "V", "V", "Pd", "Pd", "Pd", "V", "V", "V"], "cartesian_positions_angstrom": [[-8.464, -1.37, -15.989], [-1.519, 5.877, -15.974], [-5.033, 2.361, -15.927], [-0.753, 1.456, -15.88], [-2.506, 3.299, -15.89], [-5.934, -0.389, -15.907], [-7.659, 1.371, -15.817], [-4.21, 4.966, -15.826], [-9.38, 3.239, -15.811], [-3.368, 0.677, -14.802], [-10.126, 0.191, -14.682], [-6.746, 4.054, -14.547], [-1.239, 0.058, -13.962], [-9.601, -2.428, -13.83], [-7.679, -0.268, -13.755], [-5.988, 1.612, -13.67], [-2.373, 5.089, -13.63], [-4.201, 3.448, -13.555], [-5.026, -1.031, -13.593], [-8.65, 2.252, -13.442], [-1.742, 2.449, -13.458], [-0.371, 4.452, -12.591], [-7.71, -2.185, -12.543], [-7.246, 0.996, -11.876], [-3.801, 5.105, -11.833], [-3.959, 0.89, -11.778], [-9.986, 3.469, -11.313], [-5.942, 3.344, -11.33], [-2.131, 2.983, -10.92], [-4.179, 0.118, -9.129], [-8.353, -0.021, -8.977], [-6.289, 3.652, -8.871], [0.002, 7.205, -8.864], [-2.066, 3.627, -8.582], [-6.269, -1.087, -8.126], [-2.196, 6.146, -8.089], [-8.336, 2.281, -8.055], [-4.251, 2.387, -8.017], [-10.275, -1.204, -8.017], [-10.426, -1.204, -5.5], [-6.256, -1.204, -5.5], [-8.341, 2.408, -5.5], [-2.085, 6.019, -5.5], [-4.17, 2.408, -5.5], [-8.341, 0.0, -4.666], [-4.17, 0.0, -4.666], [-6.256, 3.612, -4.666], [0.0, 0.0, -4.666], [-2.085, 3.612, -4.666], [-8.341, 0.0, -2.112], [-4.17, 0.0, -2.112], [-6.256, 3.612, -2.112], [0.0, 0.0, -2.112], [-2.085, 3.612, -2.112], [-10.426, -1.204, -1.277], [-6.256, -1.204, -1.277], [-8.341, 2.408, -1.277], [-2.085, 6.019, -1.277], [-4.17, 2.408, -1.277], [-10.426, -1.204, 1.277], [-6.256, -1.204, 1.277], [-8.341, 2.408, 1.277], [-2.085, 6.019, 1.277], [-4.17, 2.408, 1.277], [-8.341, 0.0, 2.112], [-4.17, 0.0, 2.112], [-6.256, 3.612, 2.112], [0.0, 0.0, 2.112], [-2.085, 3.612, 2.112], [-8.341, 0.0, 4.666], [-4.17, 0.0, 4.666], [-6.256, 3.612, 4.666], [0.0, 0.0, 4.666], [-2.085, 3.612, 4.666], [-10.426, -1.204, 5.5], [-6.256, -1.204, 5.5], [-8.341, 2.408, 5.5], [-2.085, 6.019, 5.5], [-4.17, 2.408, 5.5], [-2.041, 6.062, 8.006], [-4.19, 2.415, 8.045], [-10.356, -1.096, 8.071], [-6.305, -1.308, 8.082], [-8.364, 2.363, 8.127], [-4.232, -0.012, 8.702], [-0.002, 0.094, 8.782], [-2.065, 3.655, 8.786], [-8.273, -0.012, 9.122], [-6.27, 3.512, 8.982], [-3.323, -0.253, 11.127], [-6.419, 0.573, 11.192], [-2.637, 3.571, 11.261], [-9.996, -3.071, 11.314], [-8.375, 2.151, 11.624], [-5.169, -1.543, 11.695], [-6.586, 3.809, 11.677], [-9.847, 0.392, 11.93], [-1.985, 1.387, 12.112], [-3.052, 5.65, 13.066], [-4.694, 0.289, 13.049], [-7.407, -0.731, 13.097], [-0.528, 6.582, 13.21], [-10.094, -1.538, 13.168], [-4.002, 2.991, 13.136], [-1.334, 3.884, 13.175], [-8.363, 3.901, 13.213], [-6.576, 2.017, 13.18], [-5.678, 4.834, 14.116], [-9.098, 1.196, 14.104], [-2.204, 1.209, 14.256], [-1.403, 5.638, 15.399], [-8.344, -1.554, 15.384], [-4.899, 2.042, 15.38], [-3.124, 3.94, 15.398], [-10.023, -3.309, 15.45], [-6.621, 0.298, 15.369], [-3.977, -0.626, 15.377], [-0.495, 2.992, 15.475], [-7.428, 3.01, 15.443], [-5.687, 4.807, 16.509], [-2.243, 1.152, 16.59], [-9.162, 1.187, 16.577], [-3.992, 2.93, 17.708], [-0.521, 6.53, 17.73], [-7.464, -0.673, 17.714], [-4.872, 0.28, 17.706], [-1.397, 3.885, 17.756], [-8.35, 3.89, 17.751], [-3.123, 5.604, 17.722], [-10.069, -1.619, 17.762], [-6.571, 2.002, 17.721], [-5.724, 4.756, 18.862], [-2.233, 1.155, 18.908], [-9.181, 1.146, 18.873], [-1.424, 5.616, 20.038], [-8.34, -1.564, 20.063], [-4.902, 2.042, 20.029], [-3.107, 3.938, 20.011], [-10.076, -3.304, 20.019], [-6.582, 0.32, 20.031], [-3.995, -0.62, 20.038], [-0.517, 2.97, 20.09], [-7.47, 2.953, 20.054], [-5.753, 4.782, 21.205], [-2.217, 1.108, 21.214], [-9.211, 1.123, 21.238]]}}], "notes_on_the_results": {"notes": ["in cells 1 and 2 the two interfaces together are rich in the semiconductor's anions, as the search could choose among a face's endings and add atoms; a real contact with fewer to draw on could have another barrier", "at electron barriers under 0.18 eV the Fermi level is inside r²SCAN's own conduction band, whose electrons may hold the barrier up", "a negative interface energy may mean that the two crystals gain by reacting, or may come from where a free chemical potential was put in its range. The barrier is that of the arrangements found, and another search could give a different one", "the search could add or remove atoms at the chemical potentials given, as if from a reservoir, and the interface energy includes what that gained; had the two crystals been their only source, with pure elements left over, the same cells would give 0.71 J/m², or less if those elements reacted in turn", "the calculated gap is 0.2 to 0.4 eV narrower than the measured one"]}, "run_times": ["structure search with the learned potential PET-MAD, 2 runs (87 to 146 atoms): 545 to 1,311 s each on 16 vCPUs (AMD EPYC).", "r²SCAN relaxation in our DFT code, 2 runs (87 to 146 atoms): 206 to 254 s each on 16 vCPUs (AMD EPYC).", "r²SCAN single point in our DFT code (87 atoms): 228 s on 16 vCPUs (AMD EPYC).", "r²SCAN single point in our DFT code (146 atoms): 330 s on 16 vCPUs (AMD EPYC)."]}